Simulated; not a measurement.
{"material": "amorphous SiO₂/largely crystalline HfO₂ with an oxide layer of 75% Ti and 25% In", "family": "dipole layers between amorphous silica and largely crystalline hafnia", "design": {"dopant": "In", "codopant": "Ti", "share": 75}, "added_cations_1e14_per_cm2": {"In": 1.81, "Ti": 5.44}, "method": "Learned potentials made this structure. NEP89 quenched the two films, and PET-MAD relaxed them, and then, with every mass set to 25 u, melted the middle of the stack at 5000 K, held it at 3200 K for 4.5 ps, cooled it to 1400 K in 9 ps and then to 100 K, and relaxed it. r²SCAN at 500 eV (PAW, Γ point, dipole correction) then relaxed it for up to 12 steps, towards 0.12 eV/Å. Atoms tagged 0 stayed where the potentials put them, and those tagged 2 moved as one body. The undoped stacks' and crystalline oxides' values were calculated beforehand in the DFT code, with the same PAW files. A threshold shift is the vacuum step of a blank, which is the same stack with a layer of HfO₂, less this stack's.", "check_against_measurements": "This method missed its check: for six elements, differences between mean shifts were 0.32 V off, where 0.25 was allowed and predicting no change gives 0.44. That supports a large change's direction, and not its size. The other quantities are unchecked. No measured shift was compared for In. Measured with Ti alone, in other stacks: about +0.25 V for 1 nm of its oxide (Maeng et al., Applied Physics Letters 96, 082905, 2010).", "limits": "There is no silicon channel, gate metal or fixed charge, and the layer was put at the interface by hand. The potentials have no explicit long-range electrostatics. PET-MAD's energies favour large dipoles more than r²SCAN's do, so it probably exaggerates differences between layers. The slab's free faces can set its gap. The melt's height is fixed by an assumed volume for each oxide, which the added thickness mostly repeats.", "note": "This is one small glass. Its step scatters from glass to glass by 0.6 to 1.2 V, depending on the layer, so only the mean of many is a prediction. A state's shares are as the DFT code divides it among the atoms, and another division would give other shares.", "zero_of_the_shifts": "The blank only adds HfO₂ to HfO₂, which should shift nothing, yet its vacuum step lies 0.26 ± 0.05 V from that of the stack with no layer, for an unknown cause. So the zero of these shifts is unsure by about that much, and those from the blank were mostly more negative than the measured ones. This layer's mean shift is negative from the blank and positive from the stack with no layer, so the calculation doesn't show which way it moves a threshold.", "threshold_shift_of_all_cells_V": {"mean": -0.133, "standard_error": 0.06, "cells": 127, "mean_from_the_stack_with_no_layer": 0.128}, "r2SCAN": {"vacuum_step_hafnia_less_silica_eV": -1.642, "slab_gap_eV": 3.216, "highest_filled_state_shares": {"Si": 0.0, "O": 0.94, "Hf": 0.02, "In": 0.01, "Ti": 0.03}, "lowest_empty_state_shares": {"Si": 0.01, "O": 0.18, "Hf": 0.01, "In": 0.02, "Ti": 0.78}, "threshold_shift_V": 0.114, "largest_force_left_eV_per_angstrom": 0.082, "dopants": {"In": {"effective_coordination_number": 4.1, "oxygen_bond_angstrom": 2.077, "share_of_its_oxygens_on_Si": 0.25, "share_of_its_oxygens_on_Hf": 0.62}, "Ti": {"effective_coordination_number": 4.44, "oxygen_bond_angstrom": 1.885, "share_of_its_oxygens_on_Si": 0.25, "share_of_its_oxygens_on_Hf": 0.4}}, "Si_O_Si_bridges": 44, "oxygens_on_one_Si": 8, "O_O_bonds": 0}, "structure_from_the_learned_potentials": {"cell_angstrom": [10.5, 10.5, 29.0], "elements": "Si O O O O O O O O O Si O Si O O Si Si Si O O O O Si O O O O O Si O O Si O O O Si Si O O O O O O O O Si O Si O O Si Si Si O Si Si Si Si O O Si O O Si O O O Si O O Si O O O Hf Hf Hf O O Hf Hf O O O O Hf O O O Hf O O Hf O O O Hf O O Hf Hf Hf O Hf O O O O Hf O Hf O O O Hf Hf O O O O Hf O Hf O Hf O O O O Hf O O O O O O O Hf O O O O Hf Hf In Ti Ti In O O O Ti O Ti Ti O O O O O O O Ti O O O O", "tags": "10111111100010110000100100100100111111000100100010111111100011001100011121121111111122221112121212122121122122222111212221212212122211211121122211111111111111111111111", "positions_angstrom": [[6.84, 4.322, 11.687], [1.604, 3.578, 8.607], [9.027, 1.672, 9.48], [0.009, 3.313, 10.747], [7.728, 5.627, 12.025], [8.137, 9.701, 9.799], [7.104, 0.287, 12.012], [5.791, 4.753, 10.467], [5.57, 9.342, 10.427], [5.848, 6.997, 8.97], [1.526, 3.075, 7.074], [8.261, 9.441, 5.343], [9.244, 2.346, 10.914], [1.726, 1.472, 7.009], [9.88, 7.128, 11.878], [0.493, 7.819, 12.822], [8.939, 3.014, 5.989], [4.393, 4.19, 7.016], [9.164, 0.213, 7.466], [5.529, 4.785, 5.958], [4.188, 1.084, 10.472], [5.599, 0.946, 6.172], [9.341, 0.075, 5.848], [6.727, 9.372, 19.94], [7.541, 5.536, 7.527], [2.897, 3.779, 6.41], [4.122, 1.825, 13.015], [0.413, 10.182, 5.586], [8.28, 0.438, 8.786], [1.915, 7.356, 12.193], [4.138, 5.215, 8.249], [7.196, 8.347, 5.975], [1.471, 5.288, 10.626], [7.509, 8.204, 11.787], [0.49, 10.064, 10.219], [0.506, 0.152, 11.745], [1.536, 9.134, 9.399], [6.1, 3.839, 13.04], [1.435, 9.415, 7.826], [3.192, 10.084, 5.938], [8.231, 4.339, 5.286], [9.772, 1.188, 11.947], [5.116, 2.912, 7.712], [6.744, 0.899, 8.501], [8.389, 6.759, 9.724], [7.1, 5.345, 5.968], [7.702, 2.66, 7.013], [7.386, 6.855, 8.471], [2.977, 9.382, 10.075], [7.171, 6.848, 5.287], [1.45, 3.763, 10.21], [4.89, 5.816, 9.578], [3.25, 1.71, 11.648], [7.895, 3.143, 11.293], [4.355, 10.14, 9.768], [8.392, 6.917, 11.344], [7.053, 9.535, 10.993], [1.708, 10.411, 6.57], [7.702, 8.119, 7.505], [9.097, 1.572, 5.197], [6.76, 7.392, 16.45], [6.275, 8.953, 16.55], [4.488, 10.1, 8.167], [6.295, 1.896, 7.31], [1.35, 7.556, 9.609], [1.94, 0.833, 12.033], [5.653, 8.899, 5.993], [4.717, 10.113, 6.558], [10.487, 3.394, 6.5], [2.69, 3.083, 11.003], [2.169, 6.701, 10.728], [3.764, 6.523, 10.49], [4.689, 5.92, 23.802], [3.752, 4.275, 17.878], [5.121, 5.86, 18.364], [6.128, 9.423, 22.276], [10.218, 2.402, 18.447], [1.032, 4.072, 18.268], [1.142, 5.937, 20.122], [7.638, 0.761, 19.721], [2.77, 7.789, 19.69], [3.664, 2.573, 19.806], [9.115, 4.199, 18.088], [6.322, 5.942, 20.127], [2.247, 5.922, 23.751], [0.877, 2.422, 22.27], [9.94, 9.421, 23.802], [5.013, 0.672, 21.984], [3.666, 5.888, 19.821], [5.045, 2.568, 18.217], [3.781, 9.634, 19.778], [10.262, 7.672, 21.988], [4.947, 9.728, 17.996], [5.014, 7.67, 21.989], [0.143, 7.414, 14.362], [10.263, 4.172, 21.986], [0.102, 9.352, 18.23], [2.247, 2.422, 23.744], [7.128, 6.862, 17.938], [8.794, 4.17, 23.379], [6.131, 2.421, 22.281], [7.711, 4.164, 19.619], [9.94, 5.921, 23.802], [7.787, 7.523, 19.753], [1.675, 7.679, 18.015], [5.013, 4.17, 21.988], [2.289, 0.669, 21.789], [3.777, 9.662, 16.324], [0.878, 5.922, 22.276], [2.247, 9.425, 23.749], [3.541, 4.169, 23.377], [7.498, 2.424, 23.758], [7.541, 4.167, 21.795], [6.303, 2.392, 20.054], [2.446, 4.221, 19.674], [10.305, 5.843, 18.524], [7.541, 0.677, 21.795], [1.096, 2.366, 20.151], [7.54, 7.671, 21.794], [4.688, 9.42, 23.8], [3.541, 0.67, 23.374], [9.619, 7.877, 19.174], [6.128, 5.92, 22.278], [5.391, 6.53, 16.165], [3.542, 7.67, 23.378], [7.498, 9.425, 23.749], [3.812, 0.934, 18.006], [2.291, 4.173, 21.79], [8.877, 5.768, 20.018], [8.792, 7.671, 23.378], [9.942, 2.42, 23.799], [10.262, 0.671, 21.984], [1.965, 5.464, 16.165], [6.517, 0.801, 17.911], [4.689, 2.419, 23.803], [3.617, 4.174, 14.335], [1.263, 9.424, 20.071], [2.517, 0.788, 19.684], [7.498, 5.922, 23.751], [9.425, 0.261, 19.14], [10.088, 6.94, 16.764], [2.29, 7.671, 21.794], [0.878, 9.422, 22.274], [8.794, 0.671, 23.379], [4.491, 8.165, 15.042], [7.895, 0.394, 16.352], [9.368, 8.3, 15.564], [2.165, 0.408, 16.2], [1.934, 2.394, 15.859], [8.795, 9.321, 17.093], [1.192, 0.751, 18.081], [4.935, 2.993, 14.177], [6.322, 4.176, 18.139], [1.463, 7.176, 16.007], [2.948, 3.861, 16.026], [6.662, 1.078, 15.001], [7.877, 7.247, 15.321], [5.642, 9.085, 13.706], [4.463, 7.774, 18.375], [8.494, 9.837, 14.702], [2.607, 7.69, 14.783], [0.716, 9.328, 16.194], [6.924, 10.277, 13.76], [8.828, 2.497, 19.903], [9.071, 1.594, 16.834], [4.721, 2.781, 16.085], [0.343, 9.435, 12.786]]}, "structure_after_r2SCAN": {"cell_angstrom": [10.5, 10.5, 29.0], "elements": "Si O O O O O O O O O Si O Si O O Si Si Si O O O O Si O O O O O Si O O Si O O O Si Si O O O O O O O O Si O Si O O Si Si Si O Si Si Si Si O O Si O O Si O O O Si O O Si O O O Hf Hf Hf O O Hf Hf O O O O Hf O O O Hf O O Hf O O O Hf O O Hf Hf Hf O Hf O O O O Hf O Hf O O O Hf Hf O O O O Hf O Hf O Hf O O O O Hf O O O O O O O Hf O O O O Hf Hf In Ti Ti In O O O Ti O Ti Ti O O O O O O O Ti O O O O", "tags": "10111111100010110000100100100100111111000100100010111111100011001100011121121111111122221112121212122121122122222111212221212212122211211121122211111111111111111111111", "positions_angstrom": [[6.76, 4.34, 11.676], [1.604, 3.578, 8.607], [8.999, 1.681, 9.488], [-0.148, 3.506, 10.632], [7.63, 5.647, 12.032], [8.162, 9.675, 9.77], [7.103, 0.37, 11.873], [5.721, 4.753, 10.457], [5.587, 9.317, 10.411], [5.848, 6.997, 8.97], [1.526, 3.075, 7.074], [8.261, 9.441, 5.343], [9.198, 2.426, 10.885], [1.726, 1.472, 7.009], [9.857, 7.013, 11.85], [0.366, 7.834, 12.803], [8.939, 3.014, 5.989], [4.393, 4.19, 7.016], [9.164, 0.213, 7.466], [5.529, 4.785, 5.958], [4.14, 1.025, 10.504], [5.599, 0.946, 6.172], [9.341, 0.075, 5.848], [6.249, 9.757, 19.785], [7.541, 5.536, 7.527], [2.897, 3.779, 6.41], [4.071, 1.838, 13.008], [0.413, 10.182, 5.586], [8.28, 0.438, 8.786], [1.829, 7.385, 12.229], [4.138, 5.215, 8.249], [7.196, 8.347, 5.975], [1.593, 5.256, 10.679], [7.53, 8.226, 11.79], [0.529, 10.138, 10.176], [0.47, 0.167, 11.717], [1.531, 9.126, 9.394], [5.989, 3.887, 13.021], [1.435, 9.415, 7.826], [3.192, 10.084, 5.938], [8.231, 4.339, 5.286], [9.85, 1.323, 11.911], [5.116, 2.912, 7.712], [6.744, 0.899, 8.501], [8.372, 6.737, 9.728], [7.1, 5.345, 5.968], [7.702, 2.66, 7.013], [7.386, 6.855, 8.471], [2.989, 9.308, 10.057], [7.171, 6.848, 5.287], [1.375, 3.769, 10.199], [4.859, 5.847, 9.574], [3.17, 1.612, 11.671], [7.818, 3.156, 11.302], [4.354, 10.097, 9.767], [8.349, 6.899, 11.345], [7.074, 9.531, 10.963], [1.708, 10.411, 6.57], [7.702, 8.119, 7.505], [9.097, 1.572, 5.197], [6.362, 7.768, 16.306], [5.871, 9.331, 16.421], [4.488, 10.1, 8.167], [6.295, 1.896, 7.31], [1.289, 7.557, 9.653], [1.955, 0.645, 12.16], [5.653, 8.899, 5.993], [4.717, 10.113, 6.558], [10.487, 3.394, 6.5], [2.458, 2.899, 11.023], [2.154, 6.726, 10.763], [3.754, 6.602, 10.486], [4.216, 6.3, 23.67], [3.321, 4.623, 17.74], [4.669, 6.242, 18.199], [5.655, 9.803, 22.143], [9.779, 2.796, 18.317], [0.571, 4.478, 18.113], [0.676, 6.322, 19.985], [7.212, 1.141, 19.596], [2.344, 8.184, 19.566], [3.188, 2.967, 19.716], [8.648, 4.584, 17.982], [5.852, 6.334, 19.988], [1.774, 6.302, 23.618], [0.404, 2.802, 22.138], [9.467, 9.802, 23.67], [4.54, 1.053, 21.852], [3.205, 6.271, 19.658], [4.597, 2.95, 18.15], [3.339, 10.006, 19.678], [9.789, 8.052, 21.855], [4.556, 10.106, 17.902], [4.541, 8.051, 21.856], [-0.173, 7.555, 14.326], [9.79, 4.553, 21.854], [-0.336, 9.71, 18.089], [1.774, 2.802, 23.611], [6.696, 7.232, 17.801], [8.32, 4.551, 23.247], [5.658, 2.802, 22.148], [7.251, 4.548, 19.5], [9.467, 6.302, 23.669], [7.31, 7.91, 19.62], [1.297, 8.121, 17.87], [4.54, 4.551, 21.855], [1.816, 1.05, 21.656], [3.451, 10.142, 16.172], [0.406, 6.303, 22.144], [1.774, 9.806, 23.616], [3.068, 4.55, 23.244], [7.025, 2.805, 23.626], [7.068, 4.548, 21.663], [5.854, 2.76, 19.934], [1.986, 4.613, 19.519], [9.816, 6.226, 18.429], [7.068, 1.057, 21.663], [0.622, 2.744, 20.002], [7.067, 8.052, 21.662], [4.215, 9.801, 23.667], [3.068, 1.05, 23.241], [9.151, 8.268, 19.064], [5.654, 6.301, 22.145], [4.982, 6.926, 16.0], [3.069, 8.05, 23.245], [7.025, 9.805, 23.616], [3.416, 1.293, 17.958], [1.818, 4.554, 21.657], [8.399, 6.16, 19.915], [8.32, 8.051, 23.246], [9.468, 2.8, 23.667], [9.789, 1.051, 21.852], [1.755, 5.831, 15.954], [6.132, 1.172, 17.78], [4.216, 2.799, 23.67], [3.451, 4.3, 14.13], [0.806, 9.811, 19.934], [2.067, 1.161, 19.557], [7.025, 6.303, 23.618], [8.985, 0.625, 19.002], [9.731, 7.347, 16.691], [1.818, 8.052, 21.661], [0.405, 9.802, 22.142], [8.321, 1.051, 23.246], [4.105, 8.618, 14.893], [7.472, 0.766, 16.241], [9.023, 8.686, 15.398], [1.739, 0.75, 16.033], [1.615, 2.757, 15.687], [8.379, 9.68, 16.932], [0.77, 1.125, 17.918], [4.801, 3.087, 14.151], [5.875, 4.56, 18.029], [1.111, 7.489, 15.912], [2.691, 4.168, 15.79], [6.276, 1.516, 14.85], [7.521, 7.627, 15.22], [5.358, 9.408, 13.543], [4.04, 8.162, 18.243], [8.073, 10.204, 14.576], [2.18, 8.245, 14.718], [0.254, 9.714, 16.02], [6.559, 10.678, 13.597], [8.374, 2.87, 19.761], [8.654, 1.964, 16.691], [4.392, 3.08, 16.046], [0.094, 9.43, 12.673]]}, "run_times": ["melt and quench of 2 cells with the learned potential PET-MAD, 64 runs (167 atoms): 2,274 to 6,223 s each on 4 vCPUs (AMD EPYC, Intel Xeon).", "r²SCAN relaxation, 128 runs (167 atoms): 106 to 886 s each on 16 vCPUs (AMD EPYC, Intel Xeon).", "HSE06 single point, 4 runs (167 atoms): 436 to 831 s each on 16 vCPUs (AMD EPYC, Intel Xeon)."]}